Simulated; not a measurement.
{"formula": "Ba3Sn2O7", "space_group": "Cmmm", "property": "infrared spectrum", "method": {"name": "r²SCAN+rVV10, from the harmonic vibrations at Γ and the Born charges, with the response to a field in r²SCAN", "program": "dft", "known_error": "In our tests of r²SCAN on 200 measured infrared and Raman lines of 41 crystals, half of the frequencies were within 1.6% and nine in ten within 7%, soft ones worst, but no intensity was compared with a measurement."}, "notes": ["By symmetry, the optical modes are 5Ag + 5B1g + 5B3g, seen in Raman spectra alone; and 6B1u + 6B2u + 6B3u, seen in infrared spectra alone.", "Only a few kinds of bond are examined in naming a mode's motion, so it may also stretch others.", "The lines are at their harmonic, transverse frequencies. Stability away from Γ wasn't calculated. Intensities are areas, averaged over directions and for a mole of the formula as it's written. A relative one has the largest as 100, and is null where symmetry forbids the line. Brackets give the direction of the field that is absorbed. Only the main shares of the kinetic energy are given.", "The values leave out spin–orbit coupling.", "The remaining notes are on the crystal's structure and ground state.", "The gap in r²SCAN+rVV10 is typically 20 to 30% too narrow, by our tests."], "caution": "Some of these results are doubtful; see the notes after them.", "values": {"infrared_active_lines": 18, "strongest_line_cm-1": 232, "its_intensity_km_per_mol": 1298, "total_intensity_km_per_mol": 8819, "highest_polar_longitudinal_frequency_cm-1": 768, "lines": [{"frequency_cm-1": 21, "symmetry": "B3g", "relative_intensity": null, "raman_active": true, "kinetic_energy": "Ba 82%"}, {"frequency_cm-1": 76, "symmetry": "B1u (∥ c)", "relative_intensity": 11, "raman_active": false, "kinetic_energy": "Ba 87%"}, {"frequency_cm-1": 78, "symmetry": "B1g", "relative_intensity": null, "raman_active": true, "kinetic_energy": "Ba 73%, Sn 21%"}, {"frequency_cm-1": 86, "symmetry": "B3u (∥ a)", "relative_intensity": 3, "raman_active": false, "kinetic_energy": "Ba 96%"}, {"frequency_cm-1": 107, "symmetry": "Ag", "relative_intensity": null, "raman_active": true, "kinetic_energy": "Ba 77%"}, {"frequency_cm-1": 117, "symmetry": "B3g", "relative_intensity": null, "raman_active": true, "kinetic_energy": "Sn 50%, O 33%, Ba 18%"}, {"frequency_cm-1": 121, "symmetry": "B1u (∥ c)", "relative_intensity": 33, "raman_active": false, "kinetic_energy": "Ba 57%, Sn 23%, O 20%"}, {"frequency_cm-1": 127, "symmetry": "B2u (∥ b)", "relative_intensity": 18, "raman_active": false, "kinetic_energy": "Ba 58%, Sn 28%"}, {"frequency_cm-1": 128, "symmetry": "B3u (∥ a)", "relative_intensity": 36, "raman_active": false, "kinetic_energy": "Ba 50%, Sn 29%, O 22%"}, {"frequency_cm-1": 131, "symmetry": "B1g", "relative_intensity": null, "raman_active": true, "kinetic_energy": "Sn 51%, Ba 26%, O 23%"}, {"frequency_cm-1": 145, "symmetry": "B2u (∥ b)", "relative_intensity": 3, "raman_active": false, "kinetic_energy": "Ba 86%"}, {"frequency_cm-1": 192, "symmetry": "Ag", "relative_intensity": null, "raman_active": true, "kinetic_energy": "Sn 68%, Ba 21%"}, {"frequency_cm-1": 209, "symmetry": "B3g", "relative_intensity": null, "raman_active": true, "kinetic_energy": "O 84%, Sn 15%"}, {"frequency_cm-1": 210, "symmetry": "B3u (∥ a)", "relative_intensity": 3, "raman_active": false, "kinetic_energy": "O 98%"}, {"frequency_cm-1": 216, "symmetry": "B1u (∥ c)", "relative_intensity": 20, "raman_active": false, "kinetic_energy": "O 86%"}, {"frequency_cm-1": 228, "symmetry": "B1g", "relative_intensity": null, "raman_active": true, "kinetic_energy": "O 100%"}, {"frequency_cm-1": 232, "symmetry": "B3u (∥ a)", "relative_intensity": 100, "raman_active": false, "kinetic_energy": "O 75%, Sn 25%"}, {"frequency_cm-1": 241, "symmetry": "B1g", "relative_intensity": null, "raman_active": true, "kinetic_energy": "O 76%, Sn 24%"}, {"frequency_cm-1": 250, "symmetry": "B2u (∥ b)", "relative_intensity": 2, "raman_active": false, "kinetic_energy": "O 99%"}, {"frequency_cm-1": 252, "symmetry": "B1u (∥ c)", "relative_intensity": 4, "raman_active": false, "kinetic_energy": "O 99%"}, {"frequency_cm-1": 254, "symmetry": "B3u (∥ a)", "relative_intensity": 31, "raman_active": false, "kinetic_energy": "O 93%"}, {"frequency_cm-1": 268, "symmetry": "Ag", "relative_intensity": null, "raman_active": true, "kinetic_energy": "O 100%"}, {"frequency_cm-1": 270, "symmetry": "B1u (∥ c)", "relative_intensity": 95, "raman_active": false, "kinetic_energy": "O 80%, Sn 20%"}, {"frequency_cm-1": 274, "symmetry": "B3g", "relative_intensity": null, "raman_active": true, "kinetic_energy": "O 84%, Sn 16%"}, {"frequency_cm-1": 322, "symmetry": "B2u (∥ b)", "relative_intensity": 97, "raman_active": false, "kinetic_energy": "O 78%, Sn 21%"}, {"frequency_cm-1": 415, "symmetry": "Ag", "relative_intensity": null, "raman_active": true, "kinetic_energy": "O 93%"}, {"frequency_cm-1": 504, "symmetry": "B2u (∥ b)", "relative_intensity": 43, "raman_active": false, "kinetic_energy": "O 94%", "motion": "stretches Sn–O"}, {"frequency_cm-1": 557, "symmetry": "Ag", "relative_intensity": null, "raman_active": true, "kinetic_energy": "O 88%", "motion": "stretches Sn–O"}, {"frequency_cm-1": 608, "symmetry": "B3u (∥ a)", "relative_intensity": 70, "raman_active": false, "kinetic_energy": "O 96%", "motion": "stretches Sn–O"}, {"frequency_cm-1": 609, "symmetry": "B1g", "relative_intensity": null, "raman_active": true, "kinetic_energy": "O 96%", "motion": "stretches Sn–O"}, {"frequency_cm-1": 647, "symmetry": "B2u (∥ b)", "relative_intensity": 26, "raman_active": false, "kinetic_energy": "O 97%", "motion": "stretches Sn–O"}, {"frequency_cm-1": 703, "symmetry": "B1u (∥ c)", "relative_intensity": 84, "raman_active": false, "kinetic_energy": "O 94%", "motion": "stretches Sn–O"}, {"frequency_cm-1": 704, "symmetry": "B3g", "relative_intensity": null, "raman_active": true, "kinetic_energy": "O 94%", "motion": "stretches Sn–O"}]}, "structure": {"cell": {"a": 4.158, "b": 21.885, "c": 4.052}, "sites": [["Ba", "2a", 0, 0, 0], ["Ba", "4i", 0, 0.1825, 0], ["Sn", "4j", 0, 0.4049, 0.5], ["O", "2c", 0.5, 0, 0.5], ["O", "4i", 0, 0.4058, 0], ["O", "4j", 0, 0.0937, 0.5], ["O", "4j", 0, 0.3114, 0.5]], "relaxed_in": "r²SCAN+rVV10", "starting_structure": "a calculated one from the Alexandria database"}, "ground_state": {"method": "r²SCAN+rVV10", "program": "dft", "energy_above_hull_meV_per_atom": 81, "magnetic_order": "none"}, "notes_on_the_results": {"notes": ["The second strongest line, at 322 cm⁻¹, is 97% as strong as the strongest, so a small error could make them change places.", "The Born charges, as means over directions and each element's atoms, are 2.74 for Ba, 4.15 for Sn and −2.36 for O. A line's dipole needn't follow from the mean Born charges, since their principal values run from −3.29 to −1.80 for O.", "The remaining notes are on the crystal's structure and ground state.", "The crystal lies 81 meV per atom above another structure of this formula, one from the Materials Project in space group I4/mmm."]}, "run_times": {"this_property": ["r²SCAN+rVV10 finite-difference Γ-point phonons with their ground state (12 atoms, 80 k-points): 58 s on 16 vCPUs (Intel Xeon).", "r²SCAN DFPT permittivity and Born charges with their ground state (12 atoms, 80 k-points, further k-points of its own for the field's response): 15 s on 16 vCPUs (AMD EPYC).", "Together these used 19 vCPU-minutes."]}}